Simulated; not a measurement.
{"formula": "Ba2PrInSe5", "space_group": "Cmc2_1", "property": "effective masses", "method": {"name": "r²SCAN+rVV10 without spin–orbit coupling or phonons, as the bare bands' conductivity masses, averaged over each edge's carriers at 300 K", "program": "Our DFT code and BoltzTraP2 26.3.1", "known_error": "We have no test with 4f electrons in the core, and in our tests against HSE06 with spin–orbit coupling, r²SCAN's mean masses were 8% off for the electrons of 12 semiconductors and 13% off for the holes of nine, which were mostly too light."}, "notes": ["A carrier's mass is the harmonic mean over directions.", "The distance to the next band is the least at one k-point, among the states within 0.1 eV of the edge.", "Spin–orbit coupling on its heavy atoms can change the masses markedly.", "Real 4f levels, which are left out, can lie within the gap, and then take the place of a band edge.", "The remaining notes are on the crystal's structure and ground state.", "Pr is calculated as trivalent, with its 4f electrons held in the core, so their moment and levels are left out. Its PAW file is pslibrary's, regenerated with an added f projector that was set by agreement with VASP.", "The gap in r²SCAN+rVV10 is typically 20 to 30% too narrow, by our tests."], "structure": {"cell": {"a": 4.341, "b": 19.041, "c": 13.333}, "sites": [["Ba", "4a", 0, 0.1152, 0], ["Ba", "4a", 0, 0.1295, 0.3667], ["Pr", "4a", 0, 0.2112, 0.6645], ["In", "4a", 0, 0.4493, 0.2454], ["Se", "4a", 0, 0.0462, 0.6336], ["Se", "4a", 0, 0.2906, 0.0166], ["Se", "4a", 0, 0.3162, 0.3185], ["Se", "4a", 0, 0.3611, 0.6811], ["Se", "4a", 0, 0.4946, 0.9174]], "relaxed_in": "r²SCAN+rVV10", "starting_structure": "a calculated one from the Open Quantum Materials Database"}, "values": {"electron_mass_mₑ": 0.26, "electron_masses_by_direction_mₑ": {"along a": 0.17, "along c": 0.28, "along b": 0.5}, "electron_density_of_states_mass_mₑ": 0.27, "effective_density_of_conduction_states_at_300_K_per_cm3": 3.5e+18, "conduction_bottom_at": "Γ", "distance_to_the_next_conduction_band_eV": 0.49, "hole_mass_mₑ": 0.89, "hole_masses_by_direction_mₑ": {"along b": 0.39, "along a": 2.2, "along c": 2.7}, "hole_density_of_states_mass_mₑ": 1.2, "effective_density_of_valence_states_at_300_K_per_cm3": 3.2e+19, "valence_top_at": "Γ", "distance_to_the_next_valence_band_eV": 0.0}, "ground_state": {"method": "r²SCAN+rVV10", "program": "our DFT code", "energy_above_hull_meV_per_atom": 0, "magnetic_order_without_4f_moments": "none"}, "run_times": {"this_property": ["Our DFT code, r²SCAN+rVV10 single point with band energies, 6 runs (18 atoms, 20 k-points): from 25 s (bands at 28 k-points) to 2.8 min (bands at 320 k-points) on 16 vCPUs (AMD EPYC), summing to 8.1 min.", "BoltzTraP2, band interpolation and Boltzmann transport (18 atoms, 8 bands, 350 irreducible k-points): 8 s on 4 vCPUs (Intel Xeon).", "Together these used 2.2 vCPU-hours."]}}